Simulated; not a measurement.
{"material": "amorphous Hf₄₆Al₂₅Zr₁₇Si₁₂ oxide", "nominal_atomic_percent": {"Al": 8.7, "Hf": 16.0, "O": 65.22, "Si": 4.17, "Zr": 5.91}, "how_its_cells_were_made": "The learned potential PET-MAD-S 1.6 cooled 6 melts of about 100 atoms (starting temperature 4000 to 4500 K) at 89 to 98 K/ps, with its pressure corrected to DFT's, to 45% of their starting temperature, and then to 300 K in a few ps. VASP, in r²SCAN+rVV10 without spin, then relaxed each glass's atoms and volume at 0 K. Springs kept the hot anions from pairing. So fast a quench leaves more disorder than a real glass has, and the composition may really crystallise or unmix.", "cell": "Number 5 of 6. One cell's values scatter about the glass's.", "atoms_in_the_cell": {"Al": 10, "Hf": 16, "O": 67, "Si": 4, "Zr": 6}, "structure": {"method": "A learned potential's quench, last relaxed in r²SCAN+rVV10 by our DFT code.", "cubic_cell_side_angstrom": 10.776, "positions_angstrom": {"Al": [[5.62, 10.34, 8.65], [2.0, 7.29, 6.37], [7.75, 5.44, 8.85], [1.26, 10.35, 7.58], [0.81, 1.34, 2.48], [2.5, 5.55, 8.87], [0.47, 10.6, 10.35], [10.71, 4.43, 6.99], [7.89, 8.44, 5.73], [7.94, 0.03, 0.08]], "Hf": [[6.43, 8.25, 2.32], [3.31, 3.53, 1.62], [8.89, 6.04, 0.91], [5.15, 6.43, 0.03], [9.97, 9.1, 2.05], [4.99, 7.3, 7.49], [5.05, 9.34, 5.09], [9.09, 3.64, 3.73], [6.76, 5.54, 5.55], [3.5, 6.57, 3.92], [10.35, 6.45, 4.6], [1.45, 9.56, 4.31], [9.67, 2.79, 0.56], [5.05, 3.23, 9.53], [6.4, 4.07, 2.3], [8.88, 10.46, 7.73]], "O": [[4.24, 5.11, 9.21], [9.59, 10.08, 0.21], [7.42, 4.89, 3.8], [2.27, 8.19, 2.95], [1.3, 8.92, 6.4], [0.54, 1.39, 0.6], [10.19, 2.94, 9.45], [4.86, 5.53, 4.95], [4.77, 8.1, 3.47], [5.64, 0.52, 4.48], [8.43, 1.67, 7.63], [1.68, 6.39, 4.86], [8.26, 4.11, 1.47], [1.69, 9.46, 0.08], [3.3, 10.32, 4.49], [10.11, 4.51, 5.28], [1.4, 4.44, 8.07], [7.44, 2.4, 3.22], [7.01, 9.19, 4.06], [7.09, 5.72, 10.49], [1.18, 6.54, 9.62], [10.66, 7.37, 1.11], [2.63, 5.18, 2.48], [6.9, 3.6, 8.8], [2.44, 2.04, 2.6], [8.13, 1.72, 0.15], [8.98, 4.44, 7.76], [10.39, 2.66, 2.56], [9.85, 5.57, 2.94], [2.99, 6.77, 7.71], [5.18, 9.39, 7.22], [7.17, 3.6, 6.13], [0.44, 2.68, 6.71], [5.13, 8.32, 0.87], [7.36, 10.32, 9.19], [9.32, 1.86, 4.94], [8.82, 8.4, 7.34], [2.23, 3.96, 10.71], [4.05, 10.68, 1.87], [5.31, 1.25, 8.02], [3.16, 6.86, 0.52], [8.48, 6.84, 5.21], [6.55, 10.5, 1.16], [4.76, 3.08, 3.03], [6.05, 6.2, 2.05], [3.83, 2.22, 5.89], [10.61, 0.21, 6.64], [8.86, 10.58, 2.77], [5.01, 4.29, 0.65], [9.11, 6.5, 9.54], [4.61, 10.33, 10.07], [5.41, 7.69, 9.28], [2.88, 0.21, 7.22], [0.21, 6.43, 6.88], [3.38, 2.6, 8.5], [6.24, 7.68, 5.85], [0.96, 0.98, 4.5], [10.46, 4.8, 0.49], [0.83, 10.32, 2.5], [3.58, 7.87, 5.61], [10.71, 9.53, 8.72], [10.46, 8.44, 3.99], [6.61, 5.95, 7.59], [1.19, 0.73, 8.98], [4.9, 1.9, 0.34], [7.97, 10.27, 5.97], [8.3, 7.86, 1.72]], "Si": [[5.06, 0.29, 0.66], [3.82, 1.5, 7.35], [7.89, 3.16, 7.51], [10.74, 1.54, 5.69]], "Zr": [[1.29, 2.72, 9.21], [3.12, 8.9, 1.22], [7.71, 0.59, 4.13], [10.39, 7.51, 8.49], [1.27, 5.99, 0.83], [3.91, 1.47, 4.08]]}}, "density": {"method": "The volume that VASP's r²SCAN+rVV10 gave after the learned potential's quench.", "known_error": "It was 4% from the measured density (root mean square) in 45 oxide glasses and dense films.", "g_per_cm3": 6.45}, "thermal_conductivity": {"method": "Calculated by the harmonic theory of Allen and Feldman, in r²SCAN+rVV10 without spin, by our plane-wave PAW DFT code. That relaxed the cell's atoms again at its volume, to 0.003 eV/Å, and found its force constants by perturbation theory, at 500 eV and Γ. They were interpolated to 4×4×4 wavevectors, with the long-ranged forces of the Born charges. A mode's diffusivity sums its couplings to the others by the heat flux, and we gave that sum's delta function a Gaussian's standard deviation of 1.2 meV, which is four spacings of the lower half of the modes. The modes have Bose–Einstein statistics, and the structure is frozen at every temperature. Anharmonicity, the long free paths of sound waves, any electrons' heat and a film's interfaces are left out.", "known_error": "It usually reads low, and it failed its check on films. For about 55 bulk oxide glasses at room temperature, it gave a median 0.8 of the measured value, and 0.65 to 1.1 for eight in ten. About a quarter of those were measured as diffusivities, which we multiplied by our own heat capacities. For 19 oxide and nitride films the median was 0.8 too, but that range was 0.5 to 1.6, and it predicted the changes between one laboratory's films no better than assuming none. In–Zn and In–Ga–Zn oxides read 0.45 to 0.75, and no oxide of Hf or Zr could be checked. Other temperatures are nearly unchecked, and the cold values can be much lower still, as Si₃N₄'s was at 100 K.", "cautions": ["Some of these results are doubtful; see the notes after them."], "at_300_k_w_per_m_k": 0.906, "along_x_y_and_z_at_300_k_w_per_m_k": [0.952, 0.872, 0.893], "by_temperature_w_per_m_k": {"100 K": 0.436, "150 K": 0.608, "200 K": 0.738, "250 K": 0.835, "300 K": 0.906, "400 K": 0.997, "500 K": 1.05, "600 K": 1.08}, "notes_on_the_results": {"cautions": ["In this cell, some interpolated modes away from Γ are imaginary, and are left out."]}}, "dielectric_response": {"method": "Perturbation theory in r²SCAN+rVV10 by our DFT code, on a shifted 2×2×2 mesh, with the ions' part from the harmonic modes at Γ. One soft mode can dominate that part in a cell.", "known_error": "These weren't themselves checked against measurements. In 356 oxide cells both constants were a median 2% above those of a method in VASP, whose static constant erred by about 25% against measured oxides. That one was 1.6 to 1.8 times too high for five of nine films with much La or Zr, and only 0.4 to 0.6 of the four highest measured constants, those of Nb₂O₅, SrTa₂O₆, LaLuO₃ and a bismuth borate.", "electronic_dielectric_constant": 3.78, "static_dielectric_constant": 16.4, "mean_born_charges_e": {"Al": 3.04, "Hf": 4.83, "O": -2.26, "Si": 3.49, "Zr": 4.97}}, "run_times": ["r²SCAN+rVV10 relaxation, perturbation theory with a field and Allen–Feldman sums in our DFT code (103 atoms): 702 s on 16 vCPUs (AMD EPYC)."]}